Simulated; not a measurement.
{"subject": "Diffusion of one Sb adatom at a B step (with a triangular microfacet) of Pt(111)", "series": ["Adatoms at a B step (with a triangular microfacet) of Pt(111), in which the adatom changes", "Sb adatoms at a B step (with a triangular microfacet) of metals' close-packed faces, in which the substrate's metal changes"], "substrate": "The cell has Pt₉₆ and one adatom, in 11.08 × 13.00 Å at 90°, and is 25.1 Å high. It was cut from the fcc crystal (a = 3.918 Å in PBEsol), with close-packed rows along x, and its lowest 48 atoms are held. The slab is the vicinal (3 3 2) face, whose straight steps have no kinks and lie only five or six rows apart. The clean slab was relaxed in each semilocal method, also from one random shake, which found nothing lower by over 0.02 eV. No other reconstruction was tried, whatever the real face does.", "method": {"PBEsol": "Plane-wave PAW in the DFT code, with a cutoff of 420 eV (the middle of a smooth one), 3 × 3 k-points centred on Γ, Gaussian smearing of 0.15 eV extrapolated to zero, and a dipole correction. Sites and saddles were run without spin, unless a test of each found a lower magnetic state. Each site and saddle is converged to 0.03 eV/Å on DFT's own forces, and each saddle's DFT curvature along its path is negative or nearly zero, unless a doubt says otherwise. Forces had an SCF tolerance of 1e-6 eV an atom, which is looser than the default. Each energy had the default, and the program's search for lower electronic states. In a magnetic slab that search keeps the order of the slab's moments.", "r²SCAN+rVV10": "Converged in the same way at its own lattice constant (+0.2%), with a cutoff of 570 eV. Its points began at PBEsol's, and it had no search of its own for other sites or paths.", "RPBE": "Converged in the same way at its own lattice constant (+1.9%), with a cutoff of 420 eV. Its points began at PBEsol's, and it had no search of its own for other sites or paths.", "search": "The learned potential PET-MAD-S v1.6.0, corrected to this case's 40 PBEsol points, proposed the structures. From 18 unlike places it found 8 sites and traced 5 paths between sites, and 3 exchanges with one surface atom, of which DFT followed the lowest if it came within about 0.6 eV of the hops. Every energy here is DFT's, but which sites a saddle joins, and the stability of each point in other directions, rest on that corrected potential.", "left_out": "The energies have no zero-point or thermal part, and no spin–orbit coupling. The cell is neutral, and the surface has no defects but those named."}, "known_errors": ["Against 5 measured barriers along steps, r²SCAN+rVV10's median error is 35% (0.27 eV), and against 10 measured Ehrlich–Schwoebel barriers it is 0.15 eV (120% of their mean size), with 0.68 eV the worst. PBEsol's are 39% and 136%, and RPBE's 30% and 98%. Always guessing the median measured value would err by 18% and 0.05 eV (44%), so both miss our marks. It was noticed afterwards that one measured descent probably counts from a trap at the step's brink. Counted so, r²SCAN+rVV10's median error falls to 0.10 eV (85%), which still misses. Real steps have kinks, at which descent can be easier. On flat faces, mostly of metals, r²SCAN+rVV10's barriers have a median error of 26% against 87 measurements, which misses our mark of 20%.", "Against 26 measured adsorption energies of metal atoms, nearly all on metals, r²SCAN+rVV10's median error is 26% (0.53 eV; always guessing the measured median gives 15%), and it binds too strongly in 21. That misses our mark of 10%.", "A harder search from other starts, begun on another potential, was made for 7 random cases of this sort (1 slower one had not ended, and may do worse). It changed none of 27 barriers by over 0.03 eV, and 1 more had a value in only one of the searches. Rearranged structures are only met by chance, and it met one over 0.1 eV below the usual search's lowest in none of those cases.", "In 4 random cases at steps, one more layer with a finer k-mesh and more vacuum changed barriers by a mean of 0.02 eV (4% of their mean size) and at most 0.05 eV, and adsorption energies by a mean of 0.01 eV (1% or less of their mean size) and at most 0.01 eV. It changed one case's Ehrlich–Schwoebel barriers by more, from +0.09 to -0.06 eV by a hop, and from -0.07 to -0.16 by exchange. Wider terraces weren't tried. "], "meanings": "An adsorption energy is from the clean slab and the free atom, and is negative where the atom binds. The terrace's hop runs along the step, between the first and second rows behind the edge's own. A barrier for descending counts from the lowest site at the brink, or from the terrace's if the brink has none. An Ehrlich–Schwoebel barrier is the descent's saddle less that of the terrace's hop. In an exchange the adatom takes the place of an atom of the edge, and pushes it out to the step's foot. Exchange on the terrace and along the foot isn't covered, though on some (100) faces it is the terrace's easier move.", "doubts": ["Some of these results are doubtful; see the notes after them."], "energies_eV": {"barrier for hopping on the terrace": {"PBEsol": 0.309, "r²SCAN+rVV10": 0.336, "RPBE": 0.292}, "barrier for hopping along the step's foot": {"PBEsol": 0.6, "r²SCAN+rVV10": 0.601, "RPBE": 0.483}, "barrier for descending by a hop": {"PBEsol": 0.638, "r²SCAN+rVV10": 0.644, "RPBE": 0.589}, "Ehrlich–Schwoebel barrier, by a hop": {"PBEsol": 0.357, "RPBE": 0.347}, "barrier for descending by exchange": {"PBEsol": 0.695, "r²SCAN+rVV10": 0.612, "RPBE": 0.607}, "Ehrlich–Schwoebel barrier, by exchange": {"PBEsol": 0.414, "RPBE": 0.365}, "energy at the step's foot, from the terrace": {"PBEsol": -0.526, "r²SCAN+rVV10": -0.489, "RPBE": -0.312}, "adsorption energy at the step's foot": {"PBEsol": -5.631, "r²SCAN+rVV10": -5.424, "RPBE": -4.419}}, "agreement_between_methods": ["The barrier for hopping along the step's foot spans 0.118 eV among these 3 methods, or 21% of their mean size.", "The adsorption energy at the step's foot spans 1.212 eV among these 3 methods, or 23% of their mean size.", "Of descent by a hop and descent by exchange, descent by a hop is lower in PBEsol, while descent by exchange is lower in r²SCAN+rVV10, while the two lie within 0.02 eV in RPBE.", "They agree on the sign of each energy that more than one of them gives."], "rates_per_second": {"about": "At 25, 100, 250 and 400 °C, for crossing one copy of that saddle from the site that its barrier counts from, by transition-state theory with no tunnelling or recrossing. Every method takes PBEsol's prefactors, which treat the adatom alone, on a held slab, as a quantum harmonic oscillator. The prefactors haven't been checked against measurements, and an error of 0.1 eV in a barrier changes a rate 49-fold at 25 °C and 5.6-fold at 400 °C.", "hopping on the terrace": {"prefactor": "2.4e12, 2.4e12, 2.4e12, 2.4e12 (from vibrations of 2.9, 3.2 and 5.8 THz at the site, and 3.8 and 5.9 THz across the saddle)", "PBEsol": "1.5e7, 1.6e8, 2.6e9, 1.2e10", "r²SCAN+rVV10": "5.1e6, 7.1e7, 1.4e9, 7.4e9", "RPBE": "2.8e7, 2.8e8, 3.7e9, 1.6e10", "fastest_over_slowest": "5.5, 3.9, 2.7, 2.1"}, "hopping along the step's foot": {"prefactor": "1.5e12, 1.5e12, 1.5e12, 1.5e12 (from vibrations of 2.3, 3.3 and 4.5 THz at the site, and 4.4 and 5.1 THz across the saddle)", "PBEsol": "1.1e2, 1.2e4, 2.5e6, 4.8e7", "r²SCAN+rVV10": "1.0e2, 1.1e4, 2.4e6, 4.8e7", "RPBE": "1.0e4, 4.5e5, 3.3e7, 3.6e8", "fastest_over_slowest": "99, 39, 14, 7.6"}, "descending by a hop": {"prefactor": "2.2e12, 2.2e12, 2.2e12, 2.2e12 (from vibrations of 2.8, 3.0 and 5.7 THz at the site, and 3.8 and 5.6 THz across the saddle)", "PBEsol": "3.6e1, 5.3e3, 1.6e6, 3.7e7", "r²SCAN+rVV10": "2.9e1, 4.4e3, 1.4e6, 3.3e7", "RPBE": "2.5e2, 2.5e4, 4.7e6, 8.6e7", "fastest_over_slowest": "8.5, 5.5, 3.4, 2.6"}, "descending by exchange": {"prefactor": "2.4e12, 2.4e12, 2.4e12, 2.4e12 (assumed to be that for hopping on the terrace, so these rates may be tenfold off or more)", "PBEsol": "4.4e0, 1.0e3, 4.9e5, 1.5e7", "r²SCAN+rVV10": "1.1e2, 1.3e4, 3.1e6, 6.4e7", "RPBE": "1.3e2, 1.5e4, 3.5e6, 7.0e7", "fastest_over_slowest": "31, 15, 7, 4.6"}}, "sites_and_saddles_in_PBEsol": {"terrace site": {"nearest_neighbours_A": "3 Pt at 2.56", "distance_beyond_the_edge's_row_A": -2.98, "height_over_the_edge's_row_A": 2.18, "most_displaced_atom_of_the_slab": "Pt, by 0.13 Å", "adatom's_Bader_charge_e": 0.78, "adatom's_Hirshfeld_moment_muB": 0.0, "change_in_the_work_function_eV": -0.42, "atoms_around_the_adatom_A": "Sb 0.00 0.00 0.00; Pt -1.47 1.06 -1.81; Pt 1.47 1.06 -1.81; Pt 0.00 -1.31 -2.21; Pt 0.00 3.34 -1.63; Pt 2.81 -1.27 -2.27; Pt -2.81 -1.27 -2.27"}, "saddle on the terrace": {"energy_over_the_terrace_site_eV": 0.309, "nearest_neighbours_A": "2 Pt at 2.51, 1 Pt at 2.97, 1 Pt at 3.00", "distance_beyond_the_edge's_row_A": -3.43, "height_over_the_edge's_row_A": 2.16, "most_displaced_atom_of_the_slab": "Pt, by 0.20 Å", "adatom's_Bader_charge_e": 0.77, "adatom's_Hirshfeld_moment_muB": 0.0, "change_in_the_work_function_eV": -0.4, "adatom's_rough_share_of_the_motion_along_the_path": 0.88, "atoms_around_the_adatom_A": "Sb 0.00 0.00 0.00; Pt 0.73 1.60 -1.79; Pt -0.81 -0.89 -2.20; Pt 2.02 -0.81 -2.02; Pt -2.09 1.43 -1.61; Pt 0.65 -3.13 -2.58; Pt -0.76 3.81 -1.53; Pt 3.47 1.50 -1.79"}, "site at the brink": {"energy_over_the_terrace_site_eV": 0.027, "nearest_neighbours_A": "3 Pt at 2.57", "distance_beyond_the_edge's_row_A": -0.54, "height_over_the_edge's_row_A": 2.09, "most_displaced_atom_of_the_slab": "Pt, by 0.14 Å", "adatom's_Bader_charge_e": 0.69, "adatom's_Hirshfeld_moment_muB": 0.0, "change_in_the_work_function_eV": -0.34, "atoms_around_the_adatom_A": "Sb 0.00 0.00 0.00; Pt 0.00 -1.40 -2.16; Pt -1.48 0.96 -1.88; Pt 1.48 0.96 -1.88; Pt -2.81 -1.39 -2.22; Pt 2.81 -1.38 -2.22"}, "saddle of the descent by a hop": {"energy_over_the_terrace_site_eV": 0.666, "nearest_neighbours_A": "2 Pt at 2.48", "distance_beyond_the_edge's_row_A": 1.27, "height_over_the_edge's_row_A": 1.66, "most_displaced_atom_of_the_slab": "Pt, by 0.17 Å", "adatom's_Bader_charge_e": 0.68, "adatom's_Hirshfeld_moment_muB": 0.0, "change_in_the_work_function_eV": -0.37, "adatom's_rough_share_of_the_motion_along_the_path": 0.99, "atoms_around_the_adatom_A": "Sb 0.00 0.00 0.00; Pt -1.51 -0.89 -1.76; Pt 1.51 -0.89 -1.76; Pt 0.00 0.57 -3.60; Pt 0.00 -3.18 -2.16; Pt -1.38 2.91 -3.28; Pt 1.38 2.91 -3.28; Pt -2.78 0.60 -3.61; Pt 2.78 0.60 -3.61"}, "saddle of the descent by exchange": {"energy_over_the_terrace_site_eV": 0.723, "nearest_neighbours_A": "1 Pt at 2.50, 1 Pt at 2.57, 1 Pt at 2.62", "distance_beyond_the_edge's_row_A": -0.61, "height_over_the_edge's_row_A": 1.53, "most_displaced_atom_of_the_slab": "Pt, by 1.38 Å, with its neighbours 1 Sb at 2.50, 1 Pt at 2.55, 1 Pt at 2.64, 1 Pt at 2.83, 1 Pt at 2.95 Å", "adatom's_Bader_charge_e": 0.76, "adatom's_Hirshfeld_moment_muB": 0.0, "change_in_the_work_function_eV": -0.23, "adatom's_rough_share_of_the_motion_along_the_path": 0.27, "atoms_around_the_adatom_A": "Sb 0.00 0.00 0.00; Pt 0.35 2.20 -1.13; Pt -1.33 -1.40 -1.69; Pt 1.52 -1.35 -1.65; Pt -2.67 0.90 -1.34; Pt 2.88 0.96 -1.35; Pt 0.13 0.00 -3.67; Pt -1.28 2.38 -3.20"}, "site at the step's foot": {"energy_over_the_terrace_site_eV": -0.526, "nearest_neighbours_A": "1 Pt at 2.65, 2 Pt at 2.72, 2 Pt at 2.74", "distance_beyond_the_edge's_row_A": 2.45, "height_over_the_edge's_row_A": 0.11, "most_displaced_atom_of_the_slab": "Pt, by 0.22 Å", "adatom's_Bader_charge_e": 0.76, "adatom's_Hirshfeld_moment_muB": 0.0, "change_in_the_work_function_eV": -0.15, "atoms_around_the_adatom_A": "Sb 0.00 0.00 0.00; Pt 0.00 -0.93 -2.48; Pt -1.40 1.45 -1.83; Pt 1.40 1.45 -1.83; Pt -1.41 -2.29 -0.48; Pt 1.41 -2.29 -0.48; Pt -2.81 -0.84 -2.31; Pt 2.81 -0.84 -2.31; Pt 0.00 3.77 -1.55"}, "saddle along the step's foot": {"energy_over_the_terrace_site_eV": 0.074, "nearest_neighbours_A": "2 Pt at 2.52, 2 Pt at 2.80", "distance_beyond_the_edge's_row_A": 2.4, "height_over_the_edge's_row_A": 0.12, "most_displaced_atom_of_the_slab": "Pt, by 0.19 Å", "adatom's_Bader_charge_e": 0.81, "adatom's_Hirshfeld_moment_muB": 0.0, "change_in_the_work_function_eV": -0.22, "adatom's_rough_share_of_the_motion_along_the_path": 0.91, "atoms_around_the_adatom_A": "Sb 0.00 0.00 0.00; Pt 0.00 1.58 -1.97; Pt 0.00 -2.49 -0.42; Pt -1.41 -0.84 -2.27; Pt 1.41 -0.84 -2.27; Pt -2.81 -2.39 -0.49; Pt 2.81 -2.39 -0.49; Pt -2.80 1.51 -1.96; Pt 2.80 1.51 -1.96"}}, "clean_surface": {"work_function_eV": {"PBEsol": 5.6, "r²SCAN+rVV10": 5.59, "RPBE": 5.34}, "largest_Hirshfeld_moment_of_an_atom_muB": {"PBEsol": 0.0, "r²SCAN+rVV10": 0.35, "RPBE": 0.0}}, "free_atom": {"moment_muB": {"PBEsol": 3.0, "r²SCAN+rVV10": 3.0, "RPBE": 3.0}}, "notes_on_the_results": {"doubts": ["For the site at the brink, saddle of the descent by a hop, saddle of the descent by exchange, saddle along the step's foot and clean slab, the program warned in RPBE that it couldn't rule out a lower magnetic state.", "The clean slab is magnetic in r²SCAN+rVV10 (up to 0.35 μB on an atom), but not in PBEsol and RPBE. That magnetism may be an error of the functional, which its values then carry."]}, "run_times": ["r²SCAN+rVV10 relaxation of a bulk metal in the DFT code (1 atoms): 10 s on 8 vCPUs (AMD EPYC).", "r²SCAN+rVV10 relaxation of a clean slab (96 atoms): 3,255 s on 16 vCPUs (AMD EPYC).", "PBEsol relaxation of a bulk metal in the DFT code (1 atoms): 7 s on 8 vCPUs (AMD EPYC).", "PBEsol relaxation of a clean slab, 2 runs (96 atoms): 137 to 415 s each on 16 vCPUs (AMD EPYC).", "search for sites and paths on the learned potential PET-MAD-S v1.6.0 (97 atoms): 427 s on 8 vCPUs (AMD EPYC).", "PBEsol single points that steer the search in the DFT code, 6 runs (97 atoms): 13 to 25 s each on one H100.", "search for sites and paths on the learned potential PET-MAD-S v1.6.0, corrected to the DFT points so far, 3 runs (97 atoms): 357 to 632 s each on 8 vCPUs (AMD EPYC, Intel Xeon).", "PBEsol points that settle a minimum, and its search for lower states, in the DFT code, 3 runs (97 atoms): 36 to 57 s each on one H100.", "PBEsol points that settle a saddle, and its search for lower states, in the DFT code, 4 runs (97 atoms): 38 to 46 s each on one H100.", "PBEsol single point of a clean slab, with the search for lower states, in the DFT code (96 atoms): 382 s on 16 vCPUs (AMD EPYC).", "PBEsol states of a free atom in the DFT code (1 atoms): 12 s on 8 vCPUs (AMD EPYC).", "PBEsol single points for the adatom's vibrations in the DFT code, 6 runs (97 atoms): 23 to 25 s each on one H100.", "r²SCAN+rVV10 single point of a clean slab, with the search for lower states, in the DFT code (96 atoms): 2,962 s on 16 vCPUs (AMD EPYC).", "r²SCAN+rVV10 states of a free atom in the DFT code (1 atoms): 58 s on 8 vCPUs (AMD EPYC).", "r²SCAN+rVV10 points that settle a minimum, and its search for lower states, in the DFT code, 3 runs (97 atoms): 63 to 107 s each on one H100.", "r²SCAN+rVV10 points that settle a saddle, and its search for lower states, in the DFT code, 4 runs (97 atoms): 74 to 119 s each on one H100.", "RPBE relaxation of a bulk metal in the DFT code (1 atoms): 8 s on 8 vCPUs (AMD EPYC).", "RPBE relaxation of a clean slab, 2 runs (96 atoms): 187 to 917 s each on 16 vCPUs (AMD EPYC).", "RPBE single point of a clean slab, with the search for lower states, in the DFT code (96 atoms): 1,098 s on 16 vCPUs (AMD EPYC).", "RPBE states of a free atom in the DFT code (1 atoms): 14 s on 8 vCPUs (AMD EPYC).", "RPBE points that settle a minimum, and its search for lower states, in the DFT code, 3 runs (97 atoms): 51 to 82 s each on one H100.", "RPBE points that settle a saddle, and its search for lower states, in the DFT code, 4 runs (97 atoms): 50 to 75 s each on one H100."]}